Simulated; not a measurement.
{"formula": "Mg4SiS6", "space_group": "Cc", "property": "spin–orbit splittings at the band edges", "method": {"name": "r²SCAN with spin–orbit coupling", "program": "dft", "known_error": "In our tests on 11 semiconductors with no atom heavier than tellurium, r²SCAN's split-off energies were typically 5% under the measured ones (in Carrier and Wei, arXiv:cond-mat/0403409), while its gaps are usually too narrow, and its spin splittings have had only one test against measurement (Sakano et al., arXiv:1205.3005)."}, "notes": ["The bands, and so the gap, were made self-consistent with spin–orbit coupling, with no atom moved.", "The remaining notes are on the crystal's structure and ground state.", "The gap in r²SCAN is typically 20 to 30% too narrow, by our tests."], "values": {"r²SCAN_gap_without_the_coupling_eV": 3.32, "r²SCAN_gap_with_the_coupling_eV": 3.32, "valence_top_at": "Γ", "conduction_bottom_at": "Γ", "valence_spin_splitting_meV": 0, "valence_spin_splitting_coefficient_α_eV_Å": "under 0.05", "conduction_spin_splitting_meV": 0, "conduction_spin_splitting_coefficient_α_eV_Å": "under 0.05"}, "structure": {"cell": {"a": 12.115, "b": 6.878, "c": 12.183, "beta": 110.7}, "sites": [["Mg", "4a", 0, 0.0857, 0], ["Mg", "4a", 0.1338, 0.3139, 0.3487], ["Mg", "4a", 0.3211, 0.385, 0.6918], ["Mg", "4a", 0.3477, 0.1105, 0.0028], ["Si", "4a", 0.0698, 0.2233, 0.7528], ["S", "4a", 0.1182, 0.472, 0.6771], ["S", "4a", 0.1373, 0.032, 0.206], ["S", "4a", 0.1434, 0.2693, 0.9368], ["S", "4a", 0.3236, 0.2433, 0.5073], ["S", "4a", 0.3843, 0.2693, 0.1959], ["S", "4a", 0.4514, 0.277, 0.8871]], "relaxed_in": "r²SCAN", "starting_structure": "a calculated one from the Alexandria database"}, "ground_state": {"method": "r²SCAN", "program": "dft", "energy_above_hull_meV_per_atom": 44, "magnetic_order": "none"}, "notes_on_the_results": {"notes": ["Without the coupling, neither edge is a threefold level that lies clear of the other bands, so no split-off energy is given.", "Spins at the valence edge: the band's two branches lie within 1 meV of each other. Near Γ they have no splitting that is linear in k, or one with a coefficient under 0.05 eV Å. The fit gives about 0.013, which is too small to be resolved here.", "Spins at the conduction edge: the band's two branches lie within 1 meV of each other. Near Γ they have no splitting that is linear in k, or one with a coefficient under 0.05 eV Å."]}, "run_times": {"this_property": ["r²SCAN+SOC single point with band energies (22 atoms, 24 k-points, with a search for the band edges over many further k-points): 2.0 min on 16 vCPUs (AMD EPYC)."]}}